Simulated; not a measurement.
{"formula": "RbCeRuH6", "space_group": "F-43m", "property": "electric field gradients and quadrupole couplings", "method": {"name": "r²SCAN", "program": "dft", "known_error": "In our tests on 74 crystals, none a known magnet or with a U, 83 quadrupole couplings lay typically 10% from the measured ones, but small ones can be far off, and in four salts with nearly degenerate d orbitals Fe's Mössbauer splittings were mostly 1.6 to 3 times too large."}, "notes": ["The gradients are for atoms at rest. Vzz is the tensor's principal value of largest size. A coupling is the size of eQVzz/h, for the isotope's tabulated quadrupole moment Q (Stone, IAEA, INDC(NDS)-0833, 2021).", "Spin–orbit coupling is left out, which can move the gradients at and beside Ce. In our tests it moved some heavy elements' by next to nothing, and Bi's in Bi₂Se₃ by over half.", "The gradients are those of the magnetic state, whose order, uneven filling of the orbitals or slight distortion can give a site a gradient or an asymmetry that the structure's symmetry forbids. Where it makes a site's atoms differ, the largest is given. An NQR line leaves out the hyperfine field of that order, which would split it.", "Our tests had no ²H.", "The remaining notes are on the crystal's structure and ground state.", "r²SCAN leaves the 4f electron of trivalent Ce at the Fermi level, which can make an insulator a metal. A partly filled 4f shell has several states in r²SCAN, and a calculation can end in one that is up to 0.1 eV per atom above the lowest.", "r²SCAN can choose the wrong magnetic order, or give one to a crystal that really has none."], "caution": "The crystal's structure or ground state is in some doubt; see the notes after the results.", "values": {"sites": {"Rb": {"Vzz_1e21_V_per_m2": 0.0}, "Ce": {"Vzz_1e21_V_per_m2": 0.0}, "Ru": {"Vzz_1e21_V_per_m2": 0.0}, "H": {"Vzz_1e21_V_per_m2": 0.84, "asymmetry": 0.04, "Vzz_axis": "along ⟨100⟩ (towards a neighbouring Ru)", "isotope": "2H", "quadrupole_coupling_size_MHz": 0.058, "highest_NQR_line_MHz": 0.044}}}, "structure": {"cell": {"a": 7.646}, "sites": [["Rb", "4a", 0, 0, 0], ["Ce", "4b", 0.5, 0.5, 0.5], ["Ru", "4c", 0.25, 0.25, 0.25], ["H", "24g", 0.0252, 0.25, 0.25]], "relaxed_in": "r²SCAN", "starting_structure": "a calculated one, made by putting other elements into a structure from the Materials Project or the Crystallography Open Database and relaxing it with the learned potential PET-OMat"}, "ground_state": {"method": "r²SCAN", "program": "dft", "energy_above_hull_meV_per_atom": 24, "magnetic_order": "ferromagnetic", "kind_of_order_is_decided_in_this_method": false}, "notes_on_the_results": {"notes": ["Among the atoms of H, Vzz lies along 3 different directions.", "The remaining notes are on the crystal's structure and ground state.", "The magnetic order is undecided, since the lowest states are too close to rank with confidence.", "Beside the open 4f shell of trivalent Ce, the gap in r²SCAN usually opens at the 4f levels, and one of this size was typically a third of HSE06's in our tests."]}, "run_times": {"this_property": ["r²SCAN single point with electric field gradients (9 atoms, 8×8×8 k-mesh, spin-polarised): 45 s on 4 vCPUs (Intel Xeon)."]}}